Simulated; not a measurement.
{"formula": "Cs2LiTbCl6", "space_group": "Fm-3m", "property": "electric field gradients and quadrupole couplings", "method": {"name": "r²SCAN+rVV10", "program": "our DFT code", "known_error": "In our tests on 74 crystals, 83 quadrupole couplings of various elements lay typically 10% from the measured ones, and within 25% four times in five, though small ones can be far off."}, "notes": ["The gradients are for atoms at rest. Vzz is the tensor's principal value of largest size. A coupling is the size of eQVzz/h, for the isotope's tabulated quadrupole moment Q (Stone, IAEA, INDC(NDS)-0833, 2021).", "Any hyperfine field from the 4f moments of Tb is left out.", "The remaining notes are on the crystal's structure and ground state.", "Tb is calculated as trivalent, with its 4f electrons held in the core, so their moment and levels are left out. Its PAW file is pslibrary's, regenerated with an added f projector that was set by agreement with VASP.", "The gap in r²SCAN+rVV10 is usually too narrow, but the 4f levels that are left out, above all Pr's and Tb's, can really lie inside a wide gap, and make the real one narrower still."], "structure": {"cell": {"a": 10.401}, "sites": [["Cs", "8c", 0.25, 0.25, 0.25], ["Li", "4a", 0, 0, 0], ["Tb", "4b", 0.5, 0.5, 0.5], ["Cl", "24e", 0.2468, 0, 0]], "relaxed_in": "r²SCAN+rVV10", "starting_structure": "a calculated one from the Materials Project"}, "values": {"sites": {"Cs": {"Vzz_1e21_V_per_m2": 0.0}, "Li": {"Vzz_1e21_V_per_m2": 0.0}, "Tb": {"Vzz_1e21_V_per_m2": 0.0}, "Cl": {"Vzz_1e21_V_per_m2": 3.95, "asymmetry": 0.0, "Vzz_axis": "along ⟨100⟩ (along its bonds to Li and Tb)", "isotope": "35Cl", "quadrupole_coupling_size_MHz": 7.8, "highest_NQR_line_MHz": 3.9}}}, "ground_state": {"method": "r²SCAN+rVV10", "program": "our DFT code", "energy_above_hull_meV_per_atom": 0, "magnetic_order_without_4f_moments": "none"}, "notes_on_the_results": {"notes": ["Among the atoms of Cl, Vzz lies along 3 different directions.", "By Löwdin's projections, Cl's p orbital along the axis of Vzz holds 1.80 electrons, and the two across it 1.85 each on average. These counts move charge from anions to cations, so they compare only between sites with like neighbours, and to about 0.03 electron. In our tests an imbalance of under 0.2 electron followed the gradient poorly."]}, "run_times": {"this_property": ["Our DFT code, r²SCAN+rVV10 single point with electric field gradients (10 atoms, 5×5×5 k-mesh): 7 s on 4 vCPUs (AMD EPYC).", "Our DFT code, r²SCAN+rVV10 single point (10 atoms, 5×5×5 k-mesh): 6 s on 4 vCPUs (AMD EPYC).", "Together these used 52 vCPU-seconds."]}}